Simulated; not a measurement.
{"formula": "Tl4PbTe3", "space_group": "I4/mcm", "property": "the band gap as a Kohn–Sham gap plus an explicit derivative discontinuity", "method": {"name": "the GLLB-SC potential, starting from the crystal as relaxed in r²SCAN+rVV10", "program": "GPAW 26.7.0", "run_in": "GLLB-SC", "in_general": "Kuisma and colleagues' potential (2010) models exact exchange, and jumps when an electron is added. It runs self-consistently on the ground state's structure, in any antiferromagnetic order, without spin–orbit coupling. Against measured gaps (Tran and Blaha's list, 2017), at measured cells, ours err by 0.35 eV without bias for 29 common s–p semiconductors. They average 0.8 eV too high for 19 wide-gap insulators, and 0.9 too low for four copper(I) compounds. GPAW gives the levels and the discontinuity, and our own scripts find the band edges. Any check in JDFTx uses pseudopotentials from an atomic solver of our own, since it can't read GPAW's files."}, "values": {"band_gap_in_GLLB-SC_in_eV": 0.57, "excess_of_the_least_direct_gap_over_the_band_gap_in_GLLB-SC_in_eV": 0}, "structure": {"cell": {"a": 8.87, "c": 13.137}, "sites": [["Tl", "16l", 0.146, 0.646, 0.1605], ["Pb", "4c", 0, 0, 0], ["Te", "4a", 0, 0, 0.25], ["Te", "8h", 0.3356, 0.8356, 0]], "relaxed_in": "r²SCAN+rVV10", "starting_structure": "a measured one from the Crystallography Open Database"}, "notes_on_the_results": {"notes": ["Band gap in GLLB-SC, by GPAW, on the structure that r²SCAN+rVV10 gave: 0.57 eV, direct, at Γ.", "The Kohn–Sham levels lie 0.39 eV apart, and the derivative discontinuity raises the empty ones by 0.18 eV.", "Band gap in r²SCAN+rVV10 itself, by our DFT code in the ground state: 0.36 eV, direct, at Γ."]}, "run_times": {"this_calculation": ["GPAW, GLLB-SC ground state and band-edge search (16 atoms, 75 k-points): 5.7 min on 16 vCPUs (Intel Xeon)."]}}